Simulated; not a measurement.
{"formula": "PrCd3P3", "space_group": "P6_3/mmc", "property": "lattice thermal conductivity", "of": {"temperature_K": 300}, "method": {"name": "the phonons' Boltzmann equation with three-phonon, four-phonon and isotope scattering, and wave-like tunnelling between branches, on forces from r²SCAN", "program": "Our DFT code, phono3py 4.13 and FourPhonon 1.3, with our own scripts for the force constants", "known_error": "In our test of r²SCAN near 300 K on 44 crystals that are bonded in three dimensions, it lay typically 13% above single crystals' measured values and 50% above polycrystals', and one in ten was off by a factor of 2."}, "notes": ["The conductivity is a mean over directions, for the perfect lattice as it is at 0 K, whether or not that survives to this temperature.", "The force constants were fitted to the forces in 56 randomly displaced supercells, with Born charges found by perturbation theory in our DFT code with r²SCAN.", "The strongest bonds set the cubic forces' share, which says little of a loosely held atom.", "The carriers' medians are weighted by the heat that each mode carries, and that of the free path needn't be the product of the other two. These medians follow whichever modes still carry the heat, so more scattering can raise them.", "The carriers' speed along a direction is only its part that way, and the figures that name no direction are of the mean.", "Branches are counted from the lowest at each wavevector.", "The phonons' mesh has 507 wavevectors, and a listed mode's share of the heat is that of all its equivalent wavevectors together. The modes nearest Γ also stand for the longer waves that the mesh misses, so their shares, and those of the lowest frequencies, depend on the mesh. The four-phonon rates are sampled at random, so the lifetime and share of a mode that is scattered mostly that way can be far off.", "Tunnelling between branches is in the conductivity, and is left out of the shares of the heat and of the medians.", "The 4f levels of Pr, which scatter phonons and hold heat in a real crystal, are left out.", "An element's sites are numbered in the order in which the structure lists them.", "Wavevectors q are in the reciprocal axes of the conventional cell.", "Our tests of these vibrations against measurement had no crystal with a partly filled 4f shell in the core.", "The remaining notes are on the crystal's structure and ground state.", "Pr is calculated as trivalent, with its 4f electrons held in the core, so their moment and levels are left out. Its PAW file is pslibrary's, regenerated with an added f projector that was set by agreement with VASP."], "caution": "Some of these results are doubtful; see the notes after them.", "structure": {"cell": {"a": 4.294, "c": 21.169}, "sites": [["Pr", "2a", 0, 0, 0], ["Cd", "2c", "1/3", "2/3", 0.25], ["Cd", "4f", "1/3", "2/3", 0.6274], ["P", "2d", "1/3", "2/3", 0.75], ["P", "4f", "1/3", "2/3", 0.0792]], "relaxed_in": "r²SCAN", "starting_structure": "a measured one from the Crystallography Open Database"}, "values": {"conductivity_W_per_m_K": 2.4, "conductivity_by_axis_W_per_m_K": {"a": 3.1, "b": 3.1, "c": 0.94}, "isotopically_pure_conductivity_W_per_m_K": 2.4, "conductivity_in_100_nm_grains_W_per_m_K": 1.9, "conductivity_by_axis_within_one_100_nm_grain_W_per_m_K": {"a": 2.5, "b": 2.5, "c": 0.76}, "frequency_below_which_heat_is_carried_in_100_nm_grains_cm-1": {"50%": 51, "90%": 124}, "percent_of_heat_by_the_lowest_three_branches_in_100_nm_grains": 22, "lattice_thermal_diffusivity_mm2_per_s": 1.5, "isochoric_heat_capacity_MJ_per_m3_K": 1.61, "heat_carriers": {"median_free_path_nm": 15, "median_speed_km_per_s": 2.0, "median_lifetime_ps": 7.0, "percent_of_heat_capacity_that_carries_half_the_heat": 2.9}, "heat_carriers_along_the_best_direction": {"median_speed_km_per_s": 1.7, "median_lifetime_ps": 7.0, "percent_of_heat_capacity_that_carries_half_the_heat": 1.6}, "heat_carriers_along_the_worst_direction": {"median_speed_km_per_s": 1.4, "median_lifetime_ps": 5.1, "percent_of_heat_capacity_that_carries_half_the_heat": 0.5}, "frequency_below_which_heat_is_carried_cm-1": {"50%": 50, "90%": 113}, "percent_of_heat_by_frequency_cm-1": {"0 to 20": 12, "20 to 40": 29, "40 to 60": 25, "60 to 80": 10, "80 to 100": 8, "100 to 120": 6, "120 to 140": 3, "140 to 160": 2, "over 160": 4}, "percent_of_heat_by_branch": {"1": 12, "2": 6, "3": 11, "4": 9, "5": 5, "6": 7, "7 to 42": 51}, "modes_that_carry_the_most_heat": [{"branch": 1, "at": "q = (1/13, 0, 0)", "equivalent_wavevectors": 6, "frequency_cm-1": 15, "speed_km_per_s": 2.2, "lifetime_ps": 100, "percent_of_heat": 6.3}, {"branch": 6, "at": "q = (1/13, 0, 0)", "equivalent_wavevectors": 6, "frequency_cm-1": 32, "speed_km_per_s": 4.3, "lifetime_ps": 12, "percent_of_heat": 3.0}, {"branch": 2, "at": "q = (1/13, 0, 0)", "equivalent_wavevectors": 6, "frequency_cm-1": 18, "speed_km_per_s": 2.2, "lifetime_ps": 42, "percent_of_heat": 2.7}, {"branch": 7, "at": "q = (1/13, 0, 1/3)", "equivalent_wavevectors": 12, "frequency_cm-1": 37, "speed_km_per_s": 3.8, "lifetime_ps": 7.0, "percent_of_heat": 2.4}, {"branch": 1, "at": "q = (1/13, 0, 1/3)", "equivalent_wavevectors": 12, "frequency_cm-1": 19, "speed_km_per_s": 1.8, "lifetime_ps": 25, "percent_of_heat": 2.1}, {"branch": 9, "at": "q = (0, 0, 1/3)", "equivalent_wavevectors": 2, "frequency_cm-1": 23, "speed_km_per_s": 4.0, "lifetime_ps": 32, "percent_of_heat": 2.0}, {"branch": 9, "at": "q = (1/13, 0, 1/3)", "equivalent_wavevectors": 12, "frequency_cm-1": 39, "speed_km_per_s": 4.8, "lifetime_ps": 5.3, "percent_of_heat": 2.0}, {"branch": 3, "at": "q = (1/13, 0, 1/3)", "equivalent_wavevectors": 12, "frequency_cm-1": 21, "speed_km_per_s": 2.1, "lifetime_ps": 20, "percent_of_heat": 1.8}], "heat_capacity_weighted_anharmonic_linewidth_percent_of_frequency": 3.9, "cubic_forces_at_classical_thermal_displacements_percent_of_harmonic": 22, "four_phonon_percent_of_heat_carrying_phonons_scattering": 16, "tunnelling_percent_of_conductivity": 6}, "ground_state": {"method": "r²SCAN", "program": "our DFT code", "energy_above_hull_meV_per_atom": 0, "magnetic_order_without_4f_moments": "none"}, "notes_on_the_results": {"notes": ["The conductivity would be 26% higher without four-phonon scattering, and 5% lower in the relaxation-time approximation.", "Our own correction for the longest sound waves, which phono3py's mesh samples poorly, gives 9% of the conductivity.", "The grains' walls are taken to scatter every phonon. The conductivity in grains includes 0.14 W/(m K) of tunnelling, which was calculated again with the walls' scattering added to the modes' widths. The values by axis within one grain include tunnelling.", "Tunnelling isn't calculated again for the mean values without four-phonon scattering and with one isotope of each element, but is held at 0.13 W/(m K).", "By the fitted force constants, the lowest optical mode at Γ is 12 cm⁻¹, moving the atoms mostly perpendicular to c, with 77% of its kinetic energy on Cd (77% on Cd1) and 23% on P (23% on P1); and the lowest mode of the waves that double the cell, at A, is 11 cm⁻¹, moving the atoms mostly perpendicular to c, with 75% of its kinetic energy on Cd (73% on Cd1) and 23% on P (22% on P1). Under 40 cm⁻¹ the fit can be off by tens of cm⁻¹, and can hide a weak instability. A mode can be low because its atoms are heavy, so these shares needn't show which atom is held most loosely.", "In its harmonic spectrum, by frozen waves, a mode at Γ or on the zone's boundary is too soft, beside the calculation's noise, to be sure of its frequency or that it's real.", "The remaining notes are on the crystal's structure and ground state.", "At its size, the gap in r²SCAN is typically 20 to 40% too narrow, by our tests, and can be under half the real one."]}, "run_times": {"this_property": ["Drawing of randomly displaced supercells: 1 s on 4 vCPUs (AMD EPYC).", "Our DFT code, r²SCAN single point, 60 runs: from 8 s (56 atoms, 4 k-points) to 82 s (70 atoms, 24 k-points) on 16 vCPUs (AMD EPYC), summing to 19 min.", "Our DFT code, r²SCAN DFPT permittivity and Born charges with their ground state (14 atoms, 98 k-points, 784-point k-mesh for the field's response in a reduced basis): 3.5 min on 16 vCPUs (AMD EPYC).", "phono3py and FourPhonon, phonon Boltzmann transport with three-phonon scattering and randomly sampled four-phonon processes, after a fit of force constants to given forces (14 atoms, 507 three-phonon q-points): 2.2 min on 16 vCPUs (Intel Xeon).", "Together these used 6.7 vCPU-hours."]}}